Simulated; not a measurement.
{"formula": "Ag3At2Cl", "space_group": "Imm2", "property": "refractive index and optical absorption", "method": {"name": "r²SCAN+rVV10 by independent particles, moved to HSE06's gap, without excitons, local fields, phonons or spin–orbit coupling", "program": "dft", "known_error": "In our tests on 54 crystals with direct gaps over 1.2 eV, it missed the refractive index measured below the gap by 3% on average, while Abbe numbers were about a quarter too high, and absorption near the edge was often only half the measured."}, "notes": ["If p, d or f levels of At form a band edge, spin–orbit coupling mixes them, which can brighten a weak or forbidden transition, though not one that parity forbids, and can shrink the spread between polarisations.", "The onsets share the error of HSE06's gap. We have no test against measurement on compounds of Po or At, and in our tests on 56 of Tl, Pb or Bi, HSE06 without spin–orbit coupling missed the measured gap by 0.5 eV on average, and was usually too wide.", "The remaining notes are on the crystal's structure and ground state.", "Nearly all the compounds of At from which the hull is built are copies of like elements' compounds, so a missing competing phase is likelier than usual.", "Spin–orbit coupling, left out unless a result names it, is strong in At. In our r²SCAN tests it raised four astatides' formation energies by 0.2 eV per At atom, lowered KAtF₄'s by as much, and narrowed the astatides' gaps by up to 0.9 eV.", "The ground state's two gaps alone don't show whether spin–orbit coupling has inverted the bands.", "r²SCAN+rVV10 puts Cu's and Ag's filled d levels too high, so such a compound's gap is typically 0.6 to 1.1 eV too narrow, and can close.", "With spin–orbit coupling a gap in r²SCAN+rVV10 is usually too narrow, unless the bands are inverted, so it needn't be nearer the real one than the gap without."], "caution": "Some of these results are doubtful; see the notes after them.", "structure": {"cell": {"a": 5.366, "b": 14.217, "c": 4.517}, "sites": [["Ag", "2a", 0, 0, 0], ["Ag", "4d", 0, 0.3461, 0.2665], ["At", "4d", 0, 0.1523, 0.4921], ["Cl", "2b", 0, 0.5, 0.5784]], "relaxed_in": "r²SCAN+rVV10", "starting_structure": "a guess, made by putting other elements into another crystal's structure, with its cell estimated from like compounds, by learned potentials and a fit to DFT's volumes"}, "values": {"refractive_index_at_long_wavelengths": 2.48, "electronic_permittivity": 6.15, "refractive_index_at_589_nm": 2.76, "refractive_index_at_589_nm_by_polarisation": {"along a": 2.79, "along b": 2.84, "along c": 2.67}, "birefringence_at_long_wavelengths": 0.125, "birefringence_at_589_nm": 0.167, "abbe_number": null, "onset_of_direct_absorption_at_1_per_μm_eV": 1.89, "onset_above_band_gap_eV": 0.68, "onset_of_direct_absorption_at_10_per_μm_eV": 3.12, "direct_absorption_at_589_nm_per_μm": 2.6, "efficiency_of_an_ideal_solar_cell_0.5_μm_thick_by_direct_absorption_percent": 14.5}, "ground_state": {"method": "r²SCAN+rVV10", "program": "dft", "energy_above_hull_meV_per_atom": 54, "magnetic_order": "none"}, "notes_on_the_results": {"notes": ["Every transition is moved up by 0.53 eV, which makes the least direct gap 1.76 eV, as in HSE06. The band gap in HSE06 is 1.21 eV, and without phonons nothing is absorbed between the two.", "The transition across r²SCAN+rVV10's least direct gap, at Γ, is weak: its Kane energy 2|p|²/m is 0.99 eV, as a mean over polarisations (0.00 along a, 3.0 along b and 0.00 along c). The first transition at that point whose mean Kane energy is 1 eV or more lies 0.13 eV higher.", "Some polarisation reaches 1 per μm at 1.82 eV, and at 2.18 eV all of them do, a spread of 0.36 eV. By axis, it is first reached at 2.18 eV along a, 1.82 eV along b and 1.86 eV along c.", "Up to 9 eV, the mean ε₂, smoothed by 0.1 eV, has peaks of 6.6 at 4.7 eV and 6.8 at 7.2 eV.", "Light of 589 nm lies above the direct gap, so the index there is the real part of a complex one, which we haven't tested and which can change fast with the wavelength. The mean index rises by 0.0523 from 656 to 486 nm, for an Abbe number of 33.8, which doesn't count, since the crystal absorbs at or near those wavelengths.", "Sunlight (AM1.5G) offers 39.6 mA/cm² above the band gap of 1.21 eV, of which a film 500 nm thick on a mirror, with no reflection at its front, absorbs 17.6 by direct transitions. With only the radiative loss of a perfect absorber with that gap, a film's efficiency would be 14.5%. With so indirect a gap a real film also absorbs with a phonon's help, as silicon does, and could be far more efficient.", "Spin–orbit coupling, which is left out, narrows the least direct gap by 0.63 eV, and may move the onsets by as much. The absorption at 589 nm could then be much stronger. A solar cell's efficiency could be far from this one.", "The remaining notes are on the crystal's structure and ground state.", "The crystal's relaxation moved far from the starting structure."]}, "run_times": {"this_property": ["HSE06 single point with band energies (6 atoms, 100 k-points, bands at 2 k-points): 61 s on 16 vCPUs (Intel Xeon).", "r²SCAN+rVV10 single point with independent-particle optics, 2 runs (6 atoms, 200 k-points): 60 s (1 k-point for the optics, 11 empty bands) and 8.8 min (32 empty bands, k·p interpolation between the k-points) on 4 vCPUs (Intel Xeon).", "Together these used 56 vCPU-minutes."]}}